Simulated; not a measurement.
{"formula": "Cs2HgCl4", "space_group": "Pnma", "property": "relaxed structure and ground state", "method": {"name": "optB86b-vdW", "program": "VASP 6.6.1", "in_general": "The crystal is relaxed with density functional theory in VASP, a plane-wave PAW code, using optB86b-vdW, a nonlocal van der Waals functional, with spin. DFT starts from a learned potential's guess (PET-MAD or PET-OMat) where that lies near the starting structure, and from the starting structure too where the guess goes far. A few collinear magnetic orders are tried wherever a moment survives, and the relaxation keeps the starting symmetry unless such an order lowers it. All this is at 0 K, for perfectly ordered crystals, without zero-point energy, spin–orbit coupling or a Hubbard U. VASP gives the energies, forces and stresses, and our own optimiser moves the atoms and the cell, with the stress corrected for the finite cutoff."}, "values": {"volume_Å3_per_atom": 34.66, "density_g_per_cm3": 4.16, "formation_energy_eV_per_atom": -1.619, "band_gap_eV": 2.8, "least_direct_gap_eV": 2.8, "magnetic_order": "none"}, "structure": {"cell": {"a": 9.894, "b": 7.459, "c": 13.152}, "sites": [["Cs", "4c", 0.0201, 0.25, 0.1702], ["Cs", "4c", 0.3848, 0.25, 0.9146], ["Hg", "4c", 0.2871, 0.25, 0.5785], ["Cl", "4c", 0.0356, 0.25, 0.9012], ["Cl", "4c", 0.1791, 0.25, 0.403], ["Cl", "8d", 0.1709, 0.5185, 0.6543]], "relaxed_in": "optB86b-vdW", "starting_structure": "a calculated one from the Materials Project", "before_relaxation": {"space_group": "Pnma", "cell": {"a": 9.948, "b": 7.573, "c": 13.672}, "sites": [["Cs", "4c", 0.0157, 0.25, 0.1773], ["Cs", "4c", 0.3851, 0.25, 0.9252], ["Hg", "4c", 0.2881, 0.25, 0.5756], ["Cl", "4c", 0.0354, 0.25, 0.9144], ["Cl", "4c", 0.1788, 0.25, 0.4069], ["Cl", "8d", 0.1754, 0.5139, 0.6519]]}}, "notes_on_the_results": {"notes": ["Relaxed Cs₂HgCl₄: space group Pnma, 28 atoms in the primitive cell, 34.66 Å³ per atom, 4.16 g/cm³", "Neighbours: Cs1 has 9 Cl at 3.44 to 3.89 Å. Cs2 has 8 Cl at 3.46 to 3.79 Å [3 more Cl at 4.41 to 4.50 Å]. Hg has 4 Cl (1 at 2.47, 2 at 2.51 and 1 at 2.54 Å) [HgCl₄ tetrahedron, angles 100 to 121°]. Cl1 has 1 Hg at 2.47 Å and 4 Cs (1 at 3.46, 1 at 3.54 and 2 at 3.89 Å). Cl2 has 1 Hg at 2.54 Å and 5 Cs at 3.44 to 3.79 Å. Cl3 has 1 Hg at 2.51 Å and 4 Cs at 3.45 to 3.64 Å. The shortest Cs–Hg distance is 3.98 Å.", "Formation energy: −1.619 eV per atom, from bcc Cs (space group Im-3m), β-Hg (space group I4/mmm; optB86b-vdW puts this form 20 meV per atom lower than α-Hg) and Cl₂ molecules.", "Magnetism: no moments survive from a start with parallel spins.", "Band gap (optB86b-vdW): 2.80 eV, direct, at Γ."]}, "run_times": {"this_calculation": ["The learned potential PET-MAD, first guess at the structure, which DFT may not use (28 atoms): 12 s on 4 vCPUs (AMD EPYC).", "VASP, optB86b-vdW single point, 2 runs (28 atoms): 3.3 min (24 k-points) and 3.8 min (8 k-points, spin-polarised, light settings) on 32 vCPUs (AMD EPYC).", "The learned potential PET-OMat, finite-difference Hessian to precondition DFT's relaxation (28 atoms): 12 s on 4 vCPUs (AMD EPYC).", "VASP, optB86b-vdW relaxation (28 atoms, 8 k-points, 5 steps): 13 min on 32 vCPUs (Intel Xeon).", "VASP, optB86b-vdW single point with band energies (28 atoms, 12 k-points, bands at 51 k-points): 12 min on 32 vCPUs (Intel Xeon).", "Together these used 18 vCPU-hours."]}}